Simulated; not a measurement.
{"material": "amorphous Si₇₄Al₂₆ oxide", "nominal_atomic_percent": {"Al": 9.06, "O": 65.16, "Si": 25.78}, "how_its_cells_were_made": "The learned potential PET-MAD-S 1.6 cooled 6 melts of about 100 atoms (starting temperature 4300 to 4500 K) at 94 to 99 K/ps, with its pressure corrected to DFT's, to 45% of their starting temperature, and then to 300 K in a few ps. VASP, in r²SCAN+rVV10 without spin, then relaxed each glass's atoms and volume at 0 K. Springs kept the hot anions from pairing. So fast a quench leaves more disorder than a real glass has, and the composition may really crystallise or unmix.", "cell": "Number 2 of 6. One cell's values scatter about the glass's.", "atoms_in_the_cell": {"Al": 8, "O": 64, "Si": 26}, "structure": {"method": "A learned potential's quench, last relaxed in r²SCAN+rVV10 by our DFT code.", "cubic_cell_side_angstrom": 11.446, "positions_angstrom": {"Al": [[10.36, 9.95, 0.74], [8.1, 0.78, 6.01], [5.05, 8.65, 4.52], [10.42, 6.16, 8.84], [5.62, 2.98, 6.26], [10.9, 7.72, 6.69], [4.62, 10.41, 7.39], [5.27, 1.65, 0.59]], "O": [[7.53, 0.07, 7.47], [8.6, 9.32, 8.68], [3.98, 0.49, 0.76], [7.2, 5.92, 6.12], [1.77, 6.06, 11.27], [5.1, 7.54, 5.85], [8.79, 6.12, 8.27], [4.1, 6.63, 10.36], [3.95, 8.19, 3.3], [3.61, 3.86, 3.96], [2.78, 1.76, 2.72], [9.21, 2.48, 8.63], [10.7, 5.19, 10.17], [11.37, 9.32, 2.0], [10.95, 9.33, 6.13], [3.23, 9.52, 7.81], [2.89, 2.12, 9.38], [9.23, 9.78, 4.15], [9.72, 0.32, 5.72], [4.93, 4.84, 5.85], [7.09, 11.38, 4.69], [6.79, 0.94, 0.84], [7.47, 2.44, 6.34], [4.65, 2.97, 7.66], [4.3, 9.46, 10.19], [8.67, 0.68, 10.46], [1.85, 6.62, 2.33], [5.44, 6.25, 8.1], [10.99, 10.4, 8.94], [6.8, 10.29, 10.74], [2.05, 8.09, 9.67], [2.84, 6.35, 4.7], [9.66, 6.86, 5.86], [6.38, 7.74, 10.11], [5.2, 1.65, 5.24], [8.76, 10.56, 1.13], [1.49, 8.58, 3.98], [0.2, 5.97, 7.37], [1.16, 3.42, 10.73], [2.0, 10.71, 9.88], [9.16, 4.28, 6.61], [0.91, 3.51, 8.14], [2.62, 4.24, 1.61], [4.88, 2.96, 1.67], [6.99, 3.81, 8.31], [0.42, 1.29, 9.34], [0.22, 10.87, 4.13], [4.67, 0.44, 8.27], [4.88, 10.35, 5.59], [6.06, 5.06, 10.38], [0.09, 4.76, 1.22], [7.67, 9.25, 6.19], [10.73, 7.88, 8.49], [2.4, 5.62, 8.7], [2.32, 4.5, 6.28], [7.76, 3.14, 10.72], [10.06, 8.79, 10.87], [10.18, 2.82, 11.21], [4.67, 11.4, 3.24], [5.36, 2.4, 10.11], [6.05, 9.56, 8.26], [6.6, 8.97, 3.81], [2.25, 10.63, 2.44], [11.35, 11.2, 0.01]], "Si": [[3.5, 3.2, 2.45], [9.02, 2.22, 10.27], [5.53, 6.42, 9.71], [10.08, 9.15, 9.33], [5.39, 0.2, 4.63], [1.46, 4.92, 7.59], [0.95, 9.86, 3.07], [2.54, 6.59, 9.99], [6.52, 3.63, 9.87], [5.88, 9.27, 9.96], [2.55, 7.45, 3.52], [1.36, 2.58, 9.38], [11.2, 4.08, 11.22], [7.58, 9.94, 7.65], [7.77, 11.32, 0.16], [3.36, 4.9, 5.13], [0.47, 11.25, 9.98], [2.87, 9.46, 9.38], [8.33, 3.27, 7.54], [4.35, 1.9, 8.79], [7.71, 9.72, 4.62], [5.68, 6.24, 6.51], [8.71, 5.87, 6.68], [10.44, 10.45, 5.09], [1.58, 5.43, 1.29], [3.37, 0.31, 2.24]]}}, "density": {"method": "The volume that VASP's r²SCAN+rVV10 gave after the learned potential's quench.", "known_error": "It was 4% from the measured density (root mean square) in 45 oxide glasses and dense films.", "caution": "Some of these results are doubtful; see the notes after them.", "g_per_cm3": 2.18, "notes_on_the_results": {"caution": ["In this cell, 11% of the volume lies over 2.2 Å from any atom, where another cell of this glass has 4%. Such holes can put the density, the conductivity and the dielectric constants far under a dense film's."]}}, "thermal_conductivity": {"method": "Calculated by the harmonic theory of Allen and Feldman, in r²SCAN+rVV10 without spin, by our plane-wave PAW DFT code. That relaxed the cell's atoms again at its volume, to 0.003 eV/Å, and found its force constants by perturbation theory, at 500 eV and Γ. They were interpolated to 4×4×4 wavevectors, with the long-ranged forces of the Born charges. A mode's diffusivity sums its couplings to the others by the heat flux, and we gave that sum's delta function a Gaussian's standard deviation of 1.5 meV, which is four spacings of the lower half of the modes. The modes have Bose–Einstein statistics, and the structure is frozen at every temperature. Anharmonicity, the long free paths of sound waves, any electrons' heat and a film's interfaces are left out.", "known_error": "It usually reads low, and it failed its check on films. For about 55 bulk oxide glasses at room temperature, it gave a median 0.8 of the measured value, and 0.65 to 1.1 for eight in ten. About a quarter of those were measured as diffusivities, which we multiplied by our own heat capacities. For 19 oxide and nitride films the median was 0.8 too, but that range was 0.5 to 1.6, and it predicted the changes between one laboratory's films no better than assuming none. In–Zn and In–Ga–Zn oxides read 0.45 to 0.75, and no oxide of Hf or Zr could be checked. Other temperatures are nearly unchecked, and the cold values can be much lower still, as Si₃N₄'s was at 100 K.", "at_300_k_w_per_m_k": 0.784, "along_x_y_and_z_at_300_k_w_per_m_k": [0.871, 0.911, 0.572], "by_temperature_w_per_m_k": {"100 K": 0.377, "150 K": 0.532, "200 K": 0.642, "250 K": 0.723, "300 K": 0.784, "400 K": 0.87, "500 K": 0.924, "600 K": 0.96}}, "dielectric_response": {"method": "Perturbation theory in r²SCAN+rVV10 by our DFT code, on a shifted 2×2×2 mesh, with the ions' part from the harmonic modes at Γ. One soft mode can dominate that part in a cell.", "known_error": "These weren't themselves checked against measurements. In 356 oxide cells both constants were a median 2% above those of a method in VASP, whose static constant erred by about 25% against measured oxides. That one was 1.6 to 1.8 times too high for five of nine films with much La or Zr, and only 0.4 to 0.6 of the four highest measured constants, those of Nb₂O₅, SrTa₂O₆, LaLuO₃ and a bismuth borate.", "electronic_dielectric_constant": 2.14, "static_dielectric_constant": 4.09, "mean_born_charges_e": {"Al": 2.6, "O": -1.59, "Si": 3.13}}, "run_times": ["r²SCAN+rVV10 relaxation, perturbation theory with a field and Allen–Feldman sums in our DFT code (98 atoms): 665 s on 16 vCPUs (AMD EPYC)."]}